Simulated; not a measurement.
{"formula": "NaV3(SO4)2(OH)6", "space_group": "R-3m", "property": "relaxed structure and formation energy", "method": {"name": "r²SCAN+U (U = 1 eV on V)", "program": "dft", "known_error": "On oxides and halides with a U in our tests, it missed measured formation enthalpies by 0.03 eV per atom and volumes by 1% on average. Its competing phases and elements may have used any of our builds. Put on one zero, their energies agreed within 0.13 meV per atom in nine of ten, but about one magnetic run in fifty ended in another state."}, "notes": ["A learned potential took the relaxation's first steps, and DFT finished it. No distortion of lower symmetry was looked for, except any that an order of spins or orbitals brings, so the crystal may be unstable against one.", "The hull is built from a list of measured and predicted phases of these elements, in the same method. Most of those were relaxed by a learned potential and then loosely by DFT, which in a few left the potential's cell as it was.", "The energies of the metals with a U, and of O₂, F₂ and Cl₂, each have a shift that is fitted to measured formation enthalpies.", "The formation energy leaves out zero-point energy, which matters with so much hydrogen.", "A label such as O1 counts that element's sites, in the structure's order.", "The formation energy is relative to bcc Na, V's fitted energy, H₂ molecules, orthorhombic S₈ and O₂'s fitted energy.", "In our tests on oxides, the gap in r²SCAN with a U missed measured ones by 0.5 eV on average, and was about as often too wide as too narrow.", "r²SCAN+U can choose the wrong magnetic order, or give one to a crystal that really has none."], "caution": "Some of these results are doubtful; see the notes after them.", "structure": {"cell": {"a": 7.286, "c": 16.832}, "sites": [["Na", "3a", 0, 0, 0], ["V", "9d", 0.5, 0, 0.5], ["H", "18h", 0.1386, 0.8614, 0.5615], ["S", "6c", 0, 0, 0.3111], ["O", "6c", 0, 0, 0.3982], ["O", "18h", 0.111, 0.889, 0.7179], ["O", "18h", 0.127, 0.873, 0.1331]], "relaxed_in": "r²SCAN+U (U = 1 eV on V)", "before_relaxation": {"source": "a measured one, of the deuterated compound, from the Crystallography Open Database", "space_group": "R-3m", "cell": {"a": 7.276, "c": 16.75}, "sites": [["Na", "3a", 0, 0, 0], ["V", "9d", 0.5, 0, 0.5], ["H", "18h", 0.1389, 0.8611, 0.5616], ["S", "6c", 0, 0, 0.3101], ["O", "6c", 0, 0, 0.3982], ["O", "18h", 0.1107, 0.8893, 0.7182], ["O", "18h", 0.1264, 0.8736, 0.1327]]}}, "values": {"formation_energy_eV_per_atom": -1.801, "energy_above_hull_meV_per_atom": 0, "band_gap_eV": 1.5, "gap_is_direct": true, "least_direct_gap_eV": 1.5, "density_g_per_cm3": 3.03, "volume_Å3_per_atom": 9.92, "magnetic_order": "ferromagnetic", "kind_of_order_is_decided_in_this_method": false, "net_moment_μB_per_formula_unit": 6.0, "dimensions_of_bonding": 3, "is_polar": false, "nearest_neighbours_Å": {"H–O": 0.98, "S–O": 1.47, "V–O": 1.99, "Na–O": 2.75}, "neighbours": {"Na": "12 O (6 at 2.75 and 6 at 2.94 Å) [NaO₁₂ icosahedron]", "V": "6 O (4 at 1.99 and 2 at 2.07 Å) [VO₆ octahedron]", "H": "1 O at 0.98 Å, facing 1 O at 1.88 Å (O–H···O 172°)", "S": "4 O (1 at 1.47 and 3 at 1.48 Å)", "O1": "1 S at 1.47 Å", "O2": "1 S at 1.48 Å, 1 V at 2.07 Å (S–O–V 129°) and 1 Na at 2.94 Å", "O3": "1 H at 0.98 Å, 2 V at 1.99 Å (V–O–V 133°) and 1 Na at 2.75 Å"}, "shortest_distances_of_other_pairs_Å": {"Na–V": 3.51, "V–V": 3.64}, "lowest_mixture_of_other_formulas": [{"formula": "V3H9S2O15", "space_group": "P1", "share_of_atoms": 0.682, "formation_energy_eV_per_atom": -1.634, "structure_is_by_analogy": true}, {"formula": "Na2SO4", "space_group": "Fddd", "share_of_atoms": 0.135, "formation_energy_eV_per_atom": -2.054, "structure_is_from": "the Materials Project"}, {"formula": "V3O5(OH)", "space_group": "Cm", "share_of_atoms": 0.128, "formation_energy_eV_per_atom": -2.305, "structure_is_by_analogy": true}, {"formula": "V(SO4)(OH)", "space_group": "C2/c", "share_of_atoms": 0.051, "formation_energy_eV_per_atom": -1.821, "structure_is_from": "our own calculations"}, {"formula": "S", "share_of_atoms": 0.004}], "energy_above_that_mixture_meV_per_atom": -22}, "measured": ["Measured at 16 K: a = 7.276 Å and c = 16.750 Å (Physical Review B - Condensed Matter 68, 0944041, 2003; COD 9011727). That crystal had deuterium in place of hydrogen. The relaxed volume is 0.8% larger. In the measured cell, the relaxed fractional coordinates put every atom within 0.02 Å of its measured place.", "Measured: volume 9.90 Å³/atom (217 K, diffraction)."], "notes_on_the_results": {"notes": ["Through its 12 O, Na shares faces with 6 V, and corners with 6 S. Through its 6 O, V shares faces with 2 Na, and corners with 4 V (V–O–V 133°) and 2 S. Through its 4 O, S shares corners with 3 Na and 3 V.", "No other structure of this formula was found to lie lower.", "The relaxed crystal is itself among the listed phases, one from the Materials Project, and the Materials Project or the COD lists a sample in its space group.", "The magnetic order is undecided, since the lowest states are too close to rank with confidence.", "Occupations of the d shells' natural orbitals, out of 1 for each spin, with U = 1 eV on V: V, majority 0.99, 0.98, 0.27, 0.20, 0.15 and minority 0.22, 0.18, 0.10, 0.06, 0.04.", "The electrons with a U may settle in several states, and this is the lowest that a search found in this cell.", "The band gap is direct, at a point near k = (0.33, 0.34, 0.44). Both edges of the gap belong to the majority spin. The valence bands are as high at a point near k = (0.33, 0.33, 0), to within 0.01 eV. Here k is in the reciprocal axes of the conventional cell."]}, "run_times": {"relaxation_and_ground_state": ["r²SCAN+U single point, 7 runs (26 atoms): from 11 s (50 k-points, light settings) to 23 s (50 k-points, spin-polarised) on 4 vCPUs (AMD EPYC), summing to 1.8 min.", "r²SCAN+U single point, 10 runs (spin-polarised): from 10 s (52 atoms, 25 k-points, light settings) to 34 s (52 atoms, 32 k-points, light settings) on 16 vCPUs (AMD EPYC), summing to 3.4 min.", "r²SCAN+U search for the lowest filling of the orbitals, 2 runs (26 atoms, 2×2×2 k-mesh, spin-polarised, light settings): 10 s to 2.4 min each on 4 vCPUs (AMD EPYC).", "r²SCAN+U relaxation (26 atoms, 50 k-points, spin-polarised, 8 steps): 19 s on 16 vCPUs (AMD EPYC).", "r²SCAN+U single point with band energies, 2 runs (26 atoms, 196 k-points, spin-polarised): 17 s (bands at 34 k-points) and 17 s (bands at 17 k-points) on 16 vCPUs (AMD EPYC).", "Together these used 85 vCPU-minutes."]}}